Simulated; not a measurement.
{"formula": "Ba3Ca2Ag2", "space_group": "C2/m", "property": "plasma frequency and Fermi velocity", "method": {"name": "r²SCAN", "program": "The DFT code and BoltzTraP2 26.3.1", "known_error": "In our tests on 28 metals, its plasma frequencies missed the measured ones by 13% in the median and were mostly too high, most of all in the magnets Fe and FeSn, at 1.7 and 2.6 times the measured."}, "notes": ["BoltzTraP2 interpolated the bands from 1528 irreducible k-points. The sums over the Fermi surface are at 300 K, without spin–orbit coupling. The plasma frequency is Drude's, unscreened. All electrons are taken to have one mean free path λ, which isn't calculated. Correlations that make electrons heavier are left out.", "These are the figures of the magnetic order that is given, and can change much with that order."], "caution": "The crystal's structure or ground state is in some doubt; see the notes after the results.", "structure": {"cell": {"a": 14.723, "b": 4.347, "c": 9.966, "beta": 113.91}, "sites": [["Ba", "2a", 0, 0, 0], ["Ba", "4i", 0.1165, 0, 0.4352], ["Ca", "4i", 0.324, 0, 0.1704], ["Ag", "4i", 0.3132, 0, 0.7911]], "relaxed_in": "r²SCAN", "starting_structure": "a calculated one from the Alexandria database"}, "values": {"plasma_frequency_eV": 2.44, "rms_fermi_velocity_1e5_m_per_s": 3.13, "resistivity_times_mean_free_path_1e-16_ohm_m2": 28.1, "lowest_plasma_frequency_eV": 2.39, "highest_plasma_frequency_eV": 2.51, "resistivity_times_mean_free_path_along_best_axis_1e-16_ohm_m2": 25.9, "resistivity_times_mean_free_path_along_worst_axis_1e-16_ohm_m2": 29.7, "spin_polarisation_of_current_percent": 10}, "ground_state": {"method": "r²SCAN", "program": "dft", "energy_above_hull_meV_per_atom": 36, "magnetic_order": "ferromagnetic", "kind_of_order_is_decided_in_this_method": false}, "notes_on_the_results": {"notes": ["The plasma frequency is 2.51 eV along b, 2.44 at 4° from a and 2.39 at 4° from the normal to the ab plane, with a root mean square of 2.44.", "The resistivity times λ is 25.9 × 10⁻¹⁶ Ω m² along b, 29.1 at 3° from a and 29.7 at 3° from the normal to the ab plane, with a harmonic mean of 28.1.", "The mean plasma frequency is 1.81 eV for the majority spin and 1.64 eV for the minority spin, which add in squares. In these sums the two spins have 0.48 and 0.49 states per eV and atom, with root-mean-square velocities of 3.29 and 2.96 × 10⁵ m/s. With one relaxation time, the current's spin polarisation is 10%, in favour of the majority spin.", "The remaining notes are on the crystal's structure and ground state.", "The magnetic order is undecided, since no order with opposed spins was tried. DFT often gives a metal weak moments that the real one lacks, so this one's may not be real."]}, "run_times": {"this_property": ["r²SCAN single point with band energies, 8 runs (7 atoms, 375 k-points, spin-polarised): from 71 s (bands at 85 k-points) to 88 s (bands at 764 k-points) on 16 vCPUs (AMD EPYC), summing to 11 min.", "BoltzTraP2, band interpolation and Boltzmann transport, 4 runs (7 atoms, 12 bands): from 3 s (85 irreducible k-points) to 10 s (1,528 irreducible k-points) on 4 vCPUs (Intel Xeon), summing to 20 s.", "Together these used 3.0 vCPU-hours."]}}